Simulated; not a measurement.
{"formula": "Sr3Ga3SbSi2O14", "space_group": "P321", "property": "point defect", "of": {"defect": "Mg on Ga's site"}, "method": {"name": "HSE06 supercell at one k-point, with the atoms held where r²SCAN left them after a search in PBEsol, and corrected for its size", "program": "VASP 6.6.1, with our DFT code for the band gap and the permittivities, and pydefect 0.10.1 for the correction", "known_error": "Only two deep acceptors' levels were checked, which were 0.06 and 0.13 eV deeper than measured; it binds localised holes less deeply than our study in r²SCAN, by up to 2 eV in the widest gaps."}, "notes": ["Charges from +1 to −1 were calculated, in a supercell of 69 atoms whose images lie 9.7 Å apart. There, at one mean-value k-point, away from Γ, VASP relaxed ten defect structures with PBEsol, and then, with r²SCAN, the best at each charge that the defect held. A relaxation stops, often at its first step in the second functional, once it is predicted to gain under 4 meV more in the first or 8 meV in the second, and that gain is counted. One that runs out of steps may have up to 50 meV left. The size correction (after Kumagai and Oba) uses a static permittivity of 10.7 to 16.2 by axis.", "VASP then ran HSE06 on three of the defect's structures and on the perfect cell, with the atoms held. Those are the states that were stable in r²SCAN or might become so, and the hybrid hasn't tested any other charge. The valence-band top is the perfect cell's highest level, moved by r²SCAN's step from its k-point to the true top, and the gap of 5.5 eV is HSE06's by our DFT code. These values leave out spin–orbit coupling, which hardly changes the ground state's gap.", "Each charge's spin was chosen at a k-point that splits degenerate levels, and in PBEsol unless another came close there, so a higher one may be the true one. Only the nearest neighbours are listed, so longer bonds may be left out.", "The remaining notes are on the crystal's structure and ground state.", "The gap in r²SCAN is typically 20 to 30% too narrow, by our tests."], "caution": "Some of these results are doubtful; see the notes after them.", "values": {"host_band_gap_eV": 5.51, "stable_charges": null, "transition_levels": [{"charges": "+1/0", "above_valence_band_eV": null, "below_conduction_band_eV": null}, {"charges": "0/-1", "above_valence_band_eV": 1.1, "below_conduction_band_eV": 4.41}]}, "structure": {"cell": {"a": 8.286, "c": 5.091}, "sites": [["Sr", "3e", 0.4324, 0, 0], ["Ga", "3f", 0.7493, 0, 0.5], ["Sb", "1a", 0, 0, 0], ["Si", "2d", "1/3", "2/3", 0.4674], ["O", "2d", "1/3", "2/3", 0.7812], ["O", "6g", 0.094, 0.2223, 0.7711], ["O", "6g", 0.1681, 0.6952, 0.3348]], "relaxed_in": "r²SCAN", "starting_structure": "a calculated one from the Materials Cloud three-dimensional crystals database, as copied in the data set Massive Atomic Diversity"}, "ground_state": {"method": "r²SCAN", "program": "our DFT code", "energy_above_hull_meV_per_atom": 0, "magnetic_order": "none"}, "notes_on_the_results": {"notes": ["The study in r²SCAN has these doubts. At a charge of +1, but for the move of the valence-band top to HSE06's, holes are bound hardly more deeply than in the perfect crystal, if at all, and may lie on the host. So that charge isn't counted. By this method a hole also traps itself in the perfect crystal, by 1.07 eV, so no more than the rest of its depth binds it to the defect. Whether a charge more positive than 0 is stable isn't known, since that turns on an energy that this method can't give. The hybrid ran only on its structures, so a level beside a charge of +1 isn't settled here either.", "As the Fermi level rises through the gap, the defect's charge seems to go from +1 to 0, then −1. (+1/0) isn't settled, and came out 0.55 eV above the valence-band top and 4.96 eV below the conduction-band bottom. (0/−1) lies 1.10 eV above the valence-band top and 4.41 eV below the conduction-band bottom.", "Counting from the valence-band top, the study from r²SCAN's energies, in the same gap, has (+1/0) unsettled at 0.37 eV; (0/−1) at 1.73 eV. That study's energy at a charge of 0 isn't plain r²SCAN's, whose self-interaction tends to spread a carrier. The trapped hole's energy is taken from its orbital, as calculated in the same structure without that carrier. Not all of that study's levels are settled.", "At a charge of −1, it has 4 O at 1.93 Å, where Ga had 4 O at 1.83 to 1.86 Å. At a charge of 0, with one unpaired electron and 79% of the atoms' spin on one O, it has 4 O at 1.89 to 1.99 Å, where Ga had 4 O at 1.83 to 1.86 Å. At a charge of +1, with two unpaired electrons and 73% of the atoms' spin on two O, it has 4 O at 1.93 to 1.96 Å, where Ga had 4 O at 1.83 to 1.86 Å.", "At a charge of +1, HSE06 leaves a force of 1.5 eV/Å, net of any in the perfect cell, on an atom, so that state might gain up to some tenths of an eV by relaxing. With self-interaction taken out, the study in r²SCAN traps a hole 1.73 eV from the valence-band top, at a charge of 0. Methods can differ by half an eV or more on such a carrier, even on one structure.", "HSE06 often makes so wide a gap too narrow, by a few tenths of an eV or, in the widest, by over 2 eV, so levels may lie further from one edge or both than is given, and one just inside the true gap may be missed."]}, "run_times": {"this_property": ["Our DFT code, r²SCAN single point (23 atoms, 36 k-points): 17 s on 4 vCPUs (AMD EPYC).", "Our DFT code, HSE06 single point with band energies (23 atoms, 36 k-points, bands at 2 k-points): 90 s on 16 vCPUs (AMD EPYC).", "Our DFT code, r²SCAN single point with band energies (23 atoms, 72 k-points, bands at 4 k-points): 17 s on 4 vCPUs (AMD EPYC).", "Our DFT code, r²SCAN DFPT Γ-point phonons, permittivity and Born charges with their ground state (23 atoms, 36 k-points, further k-points of its own for the field's response): 61 s on 16 vCPUs (AMD EPYC).", "pydefect, finite-size charge corrections, 17 runs: 2 to 3 s each on 4 vCPUs, summing to 36 s.", "Its runs, timed or not, include those on the perfect crystal, and the semilocal search for the defect's structures."]}}